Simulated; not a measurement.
{"formula": "PON9", "space_group": "P2_1/c", "property": "orbital make-up of the electronic states", "method": {"name": "r²SCAN+rVV10, with Löwdin's projections of the states", "program": "our DFT code", "known_error": "In our tests on 61 crystals, our DFT code and VASP agreed within 0.05 eV on a centre and 1 point on a share nine times in ten, but another choice of orbitals often changes a share by 10 to 60% of itself, and typically moves a centre by 0.1 eV, or by 0.3 for an early metal's d and 0.7 for a metal's p."}, "notes": ["Our DFT code projects the states on free atoms' orbitals, made orthogonal by Löwdin's method, and our own script averages over energy, so counts and shares are approximate.", "A shell's centre is the mean energy of the middle 80% of its filled states, over all its element's atoms, and its marks are the means around their 10% and 90% points. Its count includes its share of the bonds, so a formally empty shell has one too.", "What a shell has below the lowest energy that is counted, as in the 2s bands of N, O and F, is left out, so its count can be short.", "Energies are from the valence-band top, and states are counted down to −12 eV. A shell may have gaps between its marks, so its centre is a mean and needn't be a level. Weight in a distant band can pull a mark far out, and the centre too.", "The shares of the highest filled and the lowest empty state are means over any states that are degenerate with them. Those within 0.3 eV can differ, since a flatter band nearby can outweigh that state.", "The rest of the states lies in shells that aren't named, such as most elements' outer s, or in no orbital, as between the atoms.", "The remaining notes are on the crystal's structure and ground state.", "In a crystal of molecules, the gap in r²SCAN+rVV10 was typically 35 to 45% narrower than by G₀W₀ in our tests."], "values": {"filled_shells": {"P 3p": {"electrons_per_atom": 1.5, "centre_eV": -7.01, "lower_mark_eV": -9.7, "upper_mark_eV": -2.1}, "O 2p": {"electrons_per_atom": 4.9, "centre_eV": -2.09, "lower_mark_eV": -4.3, "upper_mark_eV": -0.4}, "N 2p": {"electrons_per_atom": 3.1, "centre_eV": -4.42, "lower_mark_eV": -7.8, "upper_mark_eV": -0.4}}, "shares_within_0.3_eV_of_the_valence_band_top_percent": {"N 2p": 86, "O 2p": 11, "the rest": 2}, "shares_within_0.3_eV_of_the_conduction_band_bottom_percent": {"N 2p": 84, "O 2p": 1, "P 3p": 1, "the rest": 13}, "shares_of_the_highest_filled_state_percent": {"N 2p": 87, "O 2p": 11, "the rest": 2}, "shares_of_the_lowest_empty_state_percent": {"N 2p": 85, "O 2p": 1, "P 3p": 1, "the rest": 13}}, "structure": {"cell": {"a": 6.969, "b": 12.02, "c": 7.641, "beta": 111.58}, "sites": [["P", "4e", 0.156, 0.111, 0.1752], ["O", "4e", 0.0862, 0.1107, 0.9694], ["N", "4e", 0.0306, 0.6117, 0.235], ["N", "4e", 0.2125, 0.6116, 0.3408], ["N", "4e", 0.2223, 0.6451, 0.9312], ["N", "4e", 0.2564, 0.5695, 0.8611], ["N", "4e", 0.272, 0.1022, 0.6627], ["N", "4e", 0.2821, 0.1907, 0.7128], ["N", "4e", 0.3151, 0.0097, 0.2929], ["N", "4e", 0.3126, 0.216, 0.2841], ["N", "4e", 0.3835, 0.6123, 0.4232]], "relaxed_in": "r²SCAN+rVV10", "starting_structure": "a measured one from the Crystallography Open Database"}, "ground_state": {"method": "r²SCAN+rVV10", "program": "our DFT code", "energy_above_hull_meV_per_atom": 627, "magnetic_order": "none"}, "run_times": {"this_property": ["Our DFT code, r²SCAN+rVV10 single point with density of states (44 atoms, 48 k-points, 360-point k-mesh for the density of states): 2.0 min on 16 vCPUs (Intel Xeon)."]}}